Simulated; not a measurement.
{"formula": "Na2Ni3F8", "space_group": "C2/m", "property": "Bader charges", "method": {"name": "r²SCAN+U (U = 2.4 eV on Ni), with Bader's analysis of the density", "program": "our DFT code", "known_error": "In our tests on over 100 crystals, our DFT code's and VASP's mean charges of an element differed by 0.01 e in the median, and by about 0.3 e at most, in perchlorates, where our DFT code's match a calculation with all the electrons."}, "notes": ["A Bader charge is not an oxidation state: in a salt it's usually smaller, and in an alloy it also counts how the atoms share the space.", "Our own script averages the atoms' charges, and gives any maximum of the density on a bond between two like atoms of a non-metal or metalloid to those atoms.", "The remaining notes are on the crystal's structure and ground state.", "In our tests on five chlorides and bromides, the gap in r²SCAN with a U was up to 1.5 eV too narrow. We have tested no fluoride, whose gap may be several eV too narrow.", "r²SCAN+U can choose the wrong magnetic order, or give one to a crystal that really has none."], "caution": "The crystal's structure or ground state is in some doubt; see the notes after the results.", "values": {"mean_charges_e": {"Na": 0.91, "Ni": 1.47, "F": -0.78}, "mean_basin_volumes_Å3": {"Na": 8.6, "Ni": 8.8, "F": 14.7}}, "structure": {"cell": {"a": 11.016, "b": 6.092, "c": 5.171, "beta": 109.7}, "sites": [["Na", "4i", 0.2768, 0, 0.8438], ["Ni", "2a", 0, 0, 0], ["Ni", "4h", 0, 0.2583, 0.5], ["F", "4i", 0.1015, 0, 0.4116], ["F", "4i", 0.394, 0, 0.5647], ["F", "8j", 0.1077, 0.224, 0.8957]], "relaxed_in": "r²SCAN+U (U = 2.4 eV on Ni)", "starting_structure": "a calculated one from the Alexandria database"}, "ground_state": {"method": "r²SCAN+U", "program": "our DFT code", "energy_above_hull_meV_per_atom": 26, "magnetic_order": "ferromagnetic", "kind_of_order_is_decided_in_this_method": false}, "notes_on_the_results": {"notes": ["The remaining notes are on the crystal's structure and ground state.", "The magnetic order is undecided, since the lowest states are too close to rank with confidence."]}, "run_times": {"this_property": ["Our DFT code, r²SCAN+U single point with Bader charges (13 atoms, 216 k-points, spin-polarised): 12 s on 16 vCPUs (AMD EPYC)."]}}